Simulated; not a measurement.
{"formula": "Ti2PdCu", "space_group": "P4/mmm", "property": "electric field gradients and quadrupole couplings", "method": {"name": "r²SCAN", "program": "our DFT code", "known_error": "In our tests on 74 crystals, none a known magnet or with a U, 83 quadrupole couplings lay typically 10% from the measured ones, but small ones can be far off, and in four salts with nearly degenerate d orbitals Fe's Mössbauer splittings were mostly 1.6 to 3 times too large."}, "notes": ["The gradients are for atoms at rest. Vzz is the tensor's principal value of largest size. A coupling is the size of eQVzz/h, for the isotope's tabulated quadrupole moment Q (Stone, IAEA, INDC(NDS)-0833, 2021).", "The gradient at Pd is what is left of large parts that cancel. In our repeats of gradients over 0.3 × 10²¹ V/m² that passed our other checks, our DFT code's and VASP's sizes differed by over a quarter at 3 of 36 sites of Pd and 12 of 55 of Pt.", "The gradients are those of the magnetic state, whose order, uneven filling of the orbitals or slight distortion can give a site a gradient or an asymmetry that the structure's symmetry forbids. Where it makes a site's atoms differ, the largest is given. An NQR line leaves out the hyperfine field of that order, which would split it.", "The remaining notes are on the crystal's structure and ground state.", "r²SCAN can give a metal moments that are too large, or that the real one lacks, and can choose the wrong order."], "caution": "Some of these results are doubtful; see the notes after them.", "values": {"sites": {"Ti": {"Vzz_1e21_V_per_m2": 0.41, "asymmetry": 0.01, "isotope": "49Ti", "quadrupole_coupling_size_MHz": 2.48, "highest_NQR_line_MHz": 0.531}, "Pd": {"Vzz_1e21_V_per_m2": -3.64, "asymmetry": 0.0, "isotope": "105Pd", "quadrupole_coupling_size_MHz": 58.1, "highest_NQR_line_MHz": 17.4}, "Cu": {"Vzz_1e21_V_per_m2": -2.19, "asymmetry": 0.0, "Vzz_axis": "along c", "isotope": "63Cu", "quadrupole_coupling_size_MHz": 11.7, "highest_NQR_line_MHz": 5.84}}}, "structure": {"cell": {"a": 3.903, "c": 3.885}, "sites": [["Ti", "2e", 0, 0.5, 0.5], ["Pd", "1a", 0, 0, 0], ["Cu", "1c", 0.5, 0.5, 0]], "relaxed_in": "r²SCAN", "starting_structure": "a calculated one from the Alexandria database"}, "ground_state": {"method": "r²SCAN", "program": "our DFT code", "energy_above_hull_meV_per_atom": 72, "magnetic_order": "antiferromagnetic"}, "notes_on_the_results": {"notes": ["By Löwdin's projections, Cu's d orbitals hold 9.67 electrons, and dxy + dx²−y² − (dxz + dyz)/2 − dz² is +0.02, with z along the axis of Vzz. These counts move charge from anions to cations, so they compare only between sites with like neighbours, and to about 0.03 electron. A positive imbalance makes Vzz more positive, but uneven p orbitals, which aren't counted, often outweigh it.", "At Ti and Pd, a coarser mesh of k-points may change the gradient by up to a quarter, or by 0.04 × 10²¹ V/m² where it is small."]}, "run_times": {"this_property": ["Our DFT code, r²SCAN single point with electric field gradients, 2 runs (8 atoms, spin-polarised): 11 s (1,536 k-points) and 47 s (3,388 k-points) on 16 vCPUs.", "Our DFT code, r²SCAN single point (8 atoms, 1,728 k-points, spin-polarised): 27 s on 16 vCPUs (AMD EPYC).", "Together these used 23 vCPU-minutes."]}}